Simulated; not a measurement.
{"formula": "YNi2", "space_group": "Fd-3m", "property": "surface energy and work function", "of": {"face": "(1 0 0)", "termination": "half a plane of Y, with 2 Ni at 0.89 Å beneath it as cut"}, "method": {"name": "r²SCAN on a slab", "program": "dft", "known_error": "In our r²SCAN tests, work functions were 0.2 eV too low on average and up to 0.7 (37 faces of 16 crystals), and five elements' mean surface energies within 21% of measurement; compounds' are untested."}, "notes": ["The slab has no spin, so any moment that Ni would take up at the face is left out.", "The surface stress is rough: in our test on one face of a metal, it went from 0.8 to 1.9 N/m with the mesh and the thickness.", "The cut leaves half of one plane on each side, and a face that ends in a whole plane can have very different values.", "The cut breaks 39.4 Y–Ni (2.95 Å), 15.8 Ni–Ni (2.52 Å) and 7.9 Y–Y (3.08 Å) bonds per nm², for the two new faces together.", "The slab is bare and stoichiometric. A learned potential (PET-OMat) chose its cut and starting positions, from which r²SCAN relaxed it. A reconstruction may have been missed, and no other thickness was tried."], "structure": {"origin_choice": 2, "cell": {"a": 7.122}, "sites": [["Y", "8a", 0.125, 0.125, 0.125], ["Ni", "16d", 0.5, 0.5, 0.5]], "relaxed_in": "r²SCAN", "starting_structure": "a calculated one from the Materials Project", "slab": {"atoms": 48, "thickness_A": 14.2, "surface_cell": {"a": 7.12, "b": 7.12, "gamma": 90.0}}}, "values": {"surface_energy_J_per_m2": 1.57, "work_function_eV": 3.22, "tensile_surface_stress_averaged_over_directions_N_per_m": 1.9, "outer_atoms_move_out_from_slab_middle_A": {"Y": -0.14}}, "ground_state": {"method": "r²SCAN", "program": "dft", "energy_above_hull_meV_per_atom": 5, "magnetic_order": "none"}, "run_times": {"this_property": ["The learned potential PET-OMat, first guess at the structure, which DFT may not use (6 atoms): 9 s on 4 vCPUs (AMD EPYC).", "The learned potential PET-OMat, screening and relaxations of candidate slabs, 3 runs (at most 112 atoms): from 76 s (1 face) to 3.4 min (7 faces) on 16 vCPUs (AMD EPYC), summing to 6.6 min.", "r²SCAN relaxation in a fixed cell, 6 runs (cell with vacuum): from 25 s (24 atoms, 64 k-points, 4 steps) to 3.5 min (48 atoms, 40 k-points, 6 steps) on 16 vCPUs (AMD EPYC), summing to 11 min.", "r²SCAN single point, 9 runs: from 29 s (12 atoms, 1,216 k-points) to 2.7 min (48 atoms, 77 k-points, cell with vacuum) on 16 vCPUs (AMD EPYC), summing to 13 min.", "r²SCAN single point, 2 runs (6 atoms): 52 s (1,936 k-points) and 2.4 min (3,751 k-points) on 4 vCPUs (AMD EPYC).", "Together these used 8.3 vCPU-hours.", "These runs were for 6 cuts of its faces together."]}}